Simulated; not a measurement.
{"formula": "TiIrGa5", "space_group": "P4/mmm", "property": "Bader charges", "method": {"name": "r²SCAN, with Bader's analysis of the density", "program": "our DFT code", "known_error": "In our tests on over 100 crystals, our DFT code's and VASP's mean charges of an element differed by 0.01 e in the median, and by about 0.3 e at most, in perchlorates, where our DFT code's match a calculation with all the electrons."}, "notes": ["Sites are numbered by element in the order of the structure's list, and are given only where an element's atoms differ by 0.05 e or more.", "A Bader charge is not an oxidation state: in a salt it's usually smaller, and in an alloy it also counts how the atoms share the space.", "Our own script averages the atoms' charges, and gives any maximum of the density on a bond between two like atoms of a non-metal or metalloid to those atoms.", "Electrons between the atoms, as in an electride, count as an atom's unless the density has a maximum there.", "The values leave out spin–orbit coupling."], "structure": {"cell": {"a": 4.171, "c": 6.502}, "sites": [["Ti", "1a", 0, 0, 0], ["Ir", "1b", 0, 0, 0.5], ["Ga", "1c", 0.5, 0.5, 0], ["Ga", "4i", 0, 0.5, 0.2852]], "relaxed_in": "r²SCAN", "starting_structure": "a calculated one from the Alexandria database"}, "values": {"mean_charges_e": {"Ti": 1.24, "Ir": -1.42, "Ga": 0.04}, "charges_of_unlike_sites_e": {"Ga1": -0.45, "Ga2": 0.16}, "mean_basin_volumes_Å3": {"Ti": 11.3, "Ir": 21.8, "Ga": 16.0}}, "ground_state": {"method": "r²SCAN", "program": "our DFT code", "energy_above_hull_meV_per_atom": 43, "magnetic_order": "none"}, "run_times": {"this_property": ["Our DFT code, r²SCAN single point with Bader charges (7 atoms, 720 k-points): 20 s on 4 vCPUs (AMD EPYC)."]}}